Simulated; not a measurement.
{"formula": "Y2TaPt3Si4", "space_group": "P-4m2", "property": "Bader charges", "method": {"name": "r²SCAN, with Bader's analysis of the density", "program": "our DFT code", "known_error": "In our tests on over 100 crystals, our DFT code's and VASP's mean charges of an element differed by 0.01 e in the median, and by about 0.3 e at most, in perchlorates, where our DFT code's match a calculation with all the electrons."}, "notes": ["Sites are numbered by element in the order of the structure's list, and are given only where an element's atoms differ by 0.05 e or more.", "A Bader charge is not an oxidation state: in a salt it's usually smaller, and in an alloy it also counts how the atoms share the space.", "Our own script averages the atoms' charges, and gives any maximum of the density on a bond between two like atoms of a non-metal or metalloid to those atoms.", "Electrons between the atoms, as in an electride, count as an atom's unless the density has a maximum there.", "The values leave out spin–orbit coupling."], "structure": {"cell": {"a": 4.141, "c": 10.293}, "sites": [["Y", "2g", 0, 0.5, 0.2611], ["Ta", "1a", 0, 0, 0], ["Pt", "1b", 0.5, 0.5, 0], ["Pt", "2g", 0, 0.5, 0.6205], ["Si", "1c", 0.5, 0.5, 0.5], ["Si", "1d", 0, 0, 0.5], ["Si", "2g", 0, 0.5, 0.8539]], "relaxed_in": "r²SCAN", "starting_structure": "a calculated one from the Alexandria database"}, "values": {"mean_charges_e": {"Y": 1.79, "Ta": 0.99, "Pt": -2.13, "Si": 0.46}, "charges_of_unlike_sites_e": {"Pt1": -1.54, "Pt2": -2.43, "Si1": 1.13, "Si2": 1.09, "Si3": -0.2}, "mean_basin_volumes_Å3": {"Y": 15.1, "Ta": 16.3, "Pt": 25.1, "Si": 13.7}}, "ground_state": {"method": "r²SCAN", "program": "our DFT code", "energy_above_hull_meV_per_atom": 73, "magnetic_order": "none"}, "run_times": {"this_property": ["Our DFT code, r²SCAN single point with Bader charges (10 atoms, 486 k-points): 37 s on 4 vCPUs (AMD EPYC)."]}}